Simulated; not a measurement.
{"formula": "CdMoTeO6", "space_group": "P-42_1m", "property": "the gap in a hybrid whose exact exchange follows the crystal's screening at every distance", "method": {"name": "a range-separated dielectric-dependent hybrid, starting from the crystal as relaxed in r²SCAN+rVV10", "program": "dft", "run_in": "DD-RSH-CAM with spin–orbit coupling", "in_general": "DD-RSH-CAM (Chen et al., 2018, Phys. Rev. Materials 2, 073803) has full exact exchange at short range, and at long range a share 1/ε∞, by r²SCAN. Elements beyond Ni bring spin–orbit coupling, except beside some lanthanides. Zero-point motion is omitted. On 37 semiconductors without O or Cu, at measured cells, its mean error was 0.16 eV, and plain HSE06's 0.22. Many oxides' gaps are 0.5 to 1 eV too wide. The DFT code gives the permittivity, the screening and the levels. Our own scripts fit the range, and find the band edges, taking levels between the k-mesh's points from a like hybrid of shorter range.", "caveats": ["Where a band edge is made of d levels whose shell isn't full, DD-RSH-CAM's gap can be far too wide: by 1 to 3 eV in the monoxides from MnO to NiO (Liu et al., 2020, J. Phys.: Condens. Matter 32, 015502). In our tests it is 0.7 eV too wide in TiO₂, whose shell is empty, and in LiCoO₂, whose cobalt has no moment, it is 6.5 eV where HSE06 gives 4.2."]}, "notes": ["Where a band edge is made of d levels whose shell isn't full, DD-RSH-CAM's gap can be far too wide: by 1 to 3 eV in the monoxides from MnO to NiO (Liu et al., 2020, J. Phys.: Condens. Matter 32, 015502). In our tests it is 0.7 eV too wide in TiO₂, whose shell is empty, and in LiCoO₂, whose cobalt has no moment, it is 6.5 eV where HSE06 gives 4.2."], "structure": {"cell": {"a": 5.261, "c": 8.991}, "sites": [["Cd", "2a", 0, 0, 0], ["Mo", "2c", 0, 0.5, 0.3155], ["Te", "2c", 0, 0.5, 0.7383], ["O", "4e", 0.1821, 0.6821, 0.4321], ["O", "4e", 0.2823, 0.7823, 0.7869], ["O", "4e", 0.306, 0.806, 0.1258]], "relaxed_in": "r²SCAN+rVV10", "starting_structure": "a measured one from the Crystallography Open Database"}, "values": {"band_gap_by_DD-RSH-CAM_in_eV": 5.2, "excess_of_the_least_direct_gap_over_the_band_gap_by_DD-RSH-CAM_in_eV": 0.11, "electronic_permittivity_by_r²SCAN": 4.52, "inverse_range_of_the_screening_in_Å⁻¹": 1.37}, "notes_on_the_results": {"notes": ["The DFT code calculated the crystal as relaxed in r²SCAN+rVV10, with no atom moved, and made its orbitals self-consistent in the dielectric-dependent hybrid DD-RSH-CAM. Here its share of exact exchange falls from 100% at short range to 22.1% at long range, and the rest is PBE's. The share is half way down when two electrons are 0.35 Å apart.", "The share at long range is the inverse of the electronic permittivity, which by perturbation theory in r²SCAN is 4.52, the mean of the principal values 3.89, 4.83 and 4.83.", "The inverse range, μ = 1.37 Å⁻¹, is fitted to the screening, as calculated at 1048 wavevectors in the random-phase approximation on r²SCAN's bands.", "Band gap in DD-RSH-CAM, with spin–orbit coupling: 5.20 eV, indirect, from a point near k = (0.38, 0.38, 0.5) to a point near k = (0.46, 0, 0.5). The least direct gap is 5.32 eV, at a point near k = (0.46, 0, 0.5). Without the coupling the band gap is 5.23 eV. Here k is in the reciprocal axes of the conventional cell."]}, "run_times": {"this_calculation": ["r²SCAN DFPT permittivity and Born charges with their ground state (18 atoms, 36 k-points, further k-points of its own for the field's response): 14 s on 16 vCPUs (Intel Xeon).", "RPA@r²SCAN dielectric matrix at one q-point with its ground state (18 atoms, 4 k-points, 1,038 empty bands, 150 eV screening cutoff): 19 s on 16 vCPUs (AMD EPYC).", "DD-RSH-CAM single point (18 atoms, 32 k-points): 46 s on 16 vCPUs (Intel Xeon).", "DD-RSH-CAM's screened stand-in single point with band energies (18 atoms, 32 k-points, bands at 3 k-points): 86 s on 16 vCPUs (Intel Xeon).", "r²SCAN+SOC single point with band energies (18 atoms, 36 k-points, with a search for the band edges over many further k-points): 17 s on 16 vCPUs (Intel Xeon).", "DD-RSH-CAM+SOC single point (18 atoms, 32 k-points): 6.5 min on 16 vCPUs (AMD EPYC).", "DD-RSH-CAM's screened stand-in+SOC single point with band energies (18 atoms, 32 k-points, bands at 2 k-points): 6.8 min on 32 vCPUs (Intel Xeon).", "Together these used 6.2 vCPU-hours."]}}